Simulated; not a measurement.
{"formula": "Y3Ga2Ge3", "space_group": "I4cm", "property": "relaxed structure and formation energy", "method": {"name": "r²SCAN", "program": "dft", "known_error": "On alloys and other crystals with few anions or none in our tests, it missed measured formation enthalpies by 0.05 eV per atom and volumes by 1.5% on average. Its competing phases and elements may have used any of our builds. Put on one zero, their energies agreed within 0.13 meV per atom in nine of ten, but about one magnetic run in fifty ended in another state."}, "notes": ["A learned potential took the relaxation's first steps, and DFT finished it. No distortion of lower symmetry was looked for, except any that an order of spins or orbitals brings, so the crystal may be unstable against one.", "The hull is built from a list of measured and predicted phases of these elements, in the same method. Most of those were relaxed by a learned potential and then loosely by DFT, which in a few left the potential's cell as it was.", "In our tests the cohesive energies of 22 transition metals missed by 0.4 eV per atom on average, and a compound carries its elements' errors in proportion.", "The states at the Fermi level are averaged over about 0.1 eV.", "A label such as Y1 counts that element's sites, in the structure's order.", "The formation energy is relative to hcp Y (ferromagnetic in r²SCAN, unlike the real metal; the moments lower that metal by about 40 meV per Y atom), α-Ga and diamond Ge."], "values": {"formation_energy_eV_per_atom": -0.803, "energy_above_hull_meV_per_atom": 3, "cohesive_energy_eV_per_atom": 4.51, "band_gap_eV": 0.0, "states_at_fermi_level_per_eV_per_atom": 0.41, "unenhanced_sommerfeld_coefficient_mJ_per_K2_per_mol_of_atoms": 0.97, "density_g_per_cm3": 6.13, "volume_Å3_per_atom": 21.13, "magnetic_order": "none", "dimensions_of_bonding": 3, "is_polar": true, "nearest_neighbours_Å": {"Ga–Ge": 2.6, "Y–Ge": 2.73}, "neighbours": {"Y1": "6 Ge (1 at 2.73, 1 at 2.77 and 4 at 3.04 Å) and 4 Ga at 3.13 Å", "Y2": "6 Ge at 2.93 to 3.39 Å, 4 Ga (1 at 3.02, 2 at 3.16 and 1 at 3.43 Å) and 1 Y at 3.65 Å", "Ga": "3 Ge (2 at 2.60 and 1 at 2.71 Å), 5 Y (1 at 3.02, 2 at 3.13 and 2 at 3.16 Å) and 1 Ga at 3.05 Å", "Ge1": "6 Y (1 at 2.73, 1 at 2.77 and 4 at 2.93 Å) [octahedron]", "Ge2": "3 Ga (2 at 2.60 and 1 at 2.71 Å), 6 Y at 2.96 to 3.39 Å and 1 Ge at 3.29 Å"}, "lowest_mixture_of_other_formulas": [{"formula": "Y2Ge3", "space_group": "Fmmm", "share_of_atoms": 0.625, "formation_energy_eV_per_atom": -0.826, "structure_is_from": "our own calculations"}, {"formula": "YGa2", "space_group": "P6/mmm", "share_of_atoms": 0.375, "formation_energy_eV_per_atom": -0.773, "structure_is_from": "the Materials Project"}], "energy_above_that_mixture_meV_per_atom": 3}, "structure": {"cell": {"a": 7.84, "c": 10.999}, "sites": [["Y", "4a", 0, 0, 0], ["Y", "8c", 0.1645, 0.6645, 0.2411], ["Ga", "8c", 0.1376, 0.6376, 0.9303], ["Ge", "4a", 0, 0, 0.2515], ["Ge", "8c", 0.1486, 0.6486, 0.5487]], "relaxed_in": "r²SCAN", "before_relaxation": {"source": "a guess, made by putting other elements into another crystal's structure, and relaxing or resizing it with learned potentials", "space_group": "I4cm", "cell": {"a": 7.833, "c": 11.124}, "sites": [["Y", "4a", 0, 0, 0], ["Y", "8c", 0.1666, 0.6666, 0.2333], ["Ga", "8c", 0.1368, 0.6368, 0.9219], ["Ge", "4a", 0, 0, 0.252], ["Ge", "8c", 0.1493, 0.6493, 0.5404]]}}, "notes_on_the_results": {"notes": ["Another structure of this formula, one built by analogy with a form of Er₃Ga₂Ge₃, in space group Cmcm, lies 2 meV per atom below the crystal, which counts as a tie, and its volume is about 2% smaller.", "The relaxed crystal is itself among the listed phases, one built by analogy with a form of Tm₃Ga₂Ge₃.", "No lower state came from starting with parallel spins."]}, "run_times": {"relaxation_and_ground_state": ["The learned potential PET-MAD, first guess at the structure, which DFT may not use (16 atoms): 10 s on 4 vCPUs (AMD EPYC).", "r²SCAN single point, 4 runs (16 atoms): from 28 s (5×5×5 k-mesh, light settings) to 72 s (5×5×5 k-mesh, spin-polarised, light settings) on 4 vCPUs (Intel Xeon), summing to 3.3 min.", "r²SCAN single point (16 atoms, 7×7×7 k-mesh): 8 s on 16 vCPUs (AMD EPYC).", "r²SCAN relaxation, 2 runs (16 atoms): 9 s (5×5×5 k-mesh, 5 steps) and 16 s (7×7×7 k-mesh, 4 steps) on 16 vCPUs (AMD EPYC).", "r²SCAN single point with band energies (16 atoms, 5×5×5 k-mesh, bands at 70 k-points): 12 s on 16 vCPUs (AMD EPYC).", "Together these used 26 vCPU-minutes."]}}